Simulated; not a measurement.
{"film": "amorphous In–Ga oxide (In:Ga = 1:1)", "defect": "one added H", "series": "Added H atoms in amorphous In–Ga oxide (In:Ga = 1:1), from site to site", "method": "Plane-wave PAW DFT in our DFT code, at the one k-point (¼, ¼, ¼) and at the film's own fixed lattice. r²SCAN found the structures, with the middle of a smooth cutoff at 330 eV in the searches and then at 540 eV. HSE06, DD-PBE0 and HISS are single points at those structures, at 510 eV. DD-PBE0 has 1/ε∞ = 0.275 of exact exchange, by the film's calculated ε∞, and HISS is a double range-separated hybrid. An even number of electrons was relaxed without spin, and then tested for a lower magnetic state in r²SCAN, but in the hybrids only at saddles with a narrow gap. \"HSE06, relaxed\" is no single point, but has each structure converged again in HSE06. At each charge DFT relaxed starting structures about the site, and for a full shell that stayed there a learned potential proposed more. The lowest form at the site was taken, which needn't be the lowest in the cell. Where hops were searched, it then settled, step by step, into any lower minimum that it reaches with its electrons kept, either over less than 0.2 eV or, if that minimum is no hop away, by a way no higher than its lowest hop. Values are for the settled form unless they say otherwise. H was searched throughout one sphere, of radius 3.5 Å about an O, so its forms lie at different places. At +1 it's a hydroxyl. At −1 it was searched as H⁻ on metal, and separately as a hydroxyl beside two electrons that metals trap within 4.2 Å of the H, and a level takes the lower of those in each method unless it says otherwise. That second search mostly began by drawing two metals together as the O between them made way. It had no learned potential, hops or settling, so how fast its form arises is unknown, and charge 0 wasn't started from it. A formation energy has the Fermi level at the conduction edge, counts O from ½O₂ and H from ½H₂ at rest, and has Kumagai and Oba's correction for a charge's images. A level (q/q′) is the Fermi level at which those charges tie. Levels are counted from the same method's conduction edge in the perfect cell, with its atoms at rest, so a negative one is in the gap and a positive one in the band. That edge is at Γ, from a 2×2×2 mesh. Electrons that spread over more than a quarter of the atoms are the band's, and give no value. Atoms' shares and charges, lengths and harmonic wavenumbers are r²SCAN's. A free energy adds the ideal gas and three modes for each atom that comes or goes, and no other change in the film's vibrations or edges. To see whether the glass itself had relaxed, each full shell's form was undone, with any missing O put back in the best of up to 25 holes. A form one hop away wasn't, and may include such a gain. It's the end of one of the lowest few hops, and others may end lower. In, Ga and Zn count as bonded to O within 2.65, 2.35 and 2.5 Å, and to H within 2.45, 2.2 and 2.25. A bond to O is broken or made if it passes that by 0.15 Å on both sides. Coordinates are in Å from the O, the vacant site, the H or the middle of two H.", "film's_making": "The film is modelled by 8 cubic, periodic and stoichiometric cells of 180 atoms, with no surface and no hydrogen of their own. A learned potential cooled each from a melt, at 10 K/ps from 1,900 to 700 K, at no pressure. r²SCAN relaxed the cells to zero pressure, though a cube keeps a shear stress of about 1 GPa, and aged them: it put a vacancy (neutral, and +2) or a proton at each O, or a hydride beside each metal atom, relaxed, undid that and relaxed again, and kept any form that was over 0.04 eV lower with no O–O or metal–metal bond. A wider search can still find lower ones. A sputtered or ALD film isn't made so, and its structure may differ.", "known_errors": "At 34 sites r²SCAN's search was repeated with twice the effort and another seed. Of their 60 forms, 49 kept their energy within 0.05 eV. Seven came out lower, by up to 0.4 eV (about 30% of r²SCAN's gap), and four higher, by up to 0.75. Forms in five compositions were relaxed again in cells eight times as large, in r²SCAN at the lower cutoff and with no new search. Some bare vacancies then gave their electrons to the band, and fell by 0.4 to 1.5 eV (30% of r²SCAN's gap or more), so the small cell can hold forms that a film wouldn't. They were all three neutral ones whose filled level lay within 0.3 eV of the conduction edge, three of 13 from there to 0.7, and seven of nine at +1 within 0.6, but none of 13 deeper forms. With electrons kept at the defect, 39 levels moved by 0.05 eV (root mean square; 4% of that gap), and 81 formation energies by 0.06, but 20 others, in which more than five atoms move over 0.5 Å, by 0.18 (15%). At the same structures, 16 r²SCAN levels differed in VASP by 0.04 eV, and 40 formation energies by 0.07 (root mean squares; 3 and 5% of the gap). From each method's conduction edge, 29 levels lay on average 0.57 eV higher in r²SCAN than in the RPA with G₀W₀'s edge, and 0.40 higher in HSE06 (19 and 14% of G₀W₀'s gap). DD-PBE0's and HISS's differed from the RPA's by 2 and 5% of it (root mean squares), though their gaps are 17% wider. Those tests were made before the hydroxyl was searched at −1. With about twice the starts its energy stayed within 0.05 eV at 17 of 24 sites, fell at six, by up to 0.3 eV (about 25% of r²SCAN's gap), and rose at one, by 0.4. A site then also starts from the whole cell's other minima, which lowered about one in eight, by a median of 0.3 eV and up to 1.2. Others may be missed by as much. In cells eight times as large, 20 forms with two electrons trapped beside one H were relaxed again too. Five of the nine whose filled level lay over r²SCAN's conduction edge or within 0.3 eV of it gave them to the band, but none of 11 deeper ones. With their electrons kept, their levels moved by 0.05 eV (root mean square; 3% of r²SCAN's gap). With the hydroxyl, 13 r²SCAN levels differed in VASP by 0.02 eV (2% of the gap), and 11 lay on average 0.57 eV over the RPA's, HSE06's 0.36 over, DD-PBE0's 0.04 under and HISS's 0.06 over (19, 12, 1 and 2% of G₀W₀'s gap). The correction for images puts its whole charge at the H, which by a model of two point charges lowers its level by about 0.02 eV.", "lab_check": "We found no measured thermodynamic level or formation energy of this defect in an amorphous film, so those and their trends with composition are unchecked. r²SCAN and HSE06 make H a shallow donor in crystalline ZnO, In₂O₃ and β-Ga₂O₃, as H or muonium is observed to be, while DD-PBE0 and HISS put its (+1/−1) level 0.3 eV under β-Ga₂O₃'s conduction edge. In dense amorphous InGaZnO₄ each method makes the lowest H⁺ stabler than the lowest H⁻ up to the conduction edge, in all eight cells, and in HSE06 no neutral atom was stable at any of 58 sites, as measured carriers and muons imply. A hydroxyl beside two trapped electrons, which was searched after that check, is stabler than the cell's lowest H⁺ at the edge in one of them in DD-PBE0 and HISS, and in none in r²SCAN or HSE06. With no bar set, H⁻'s filled level there (at the 50 or so sites where it stood out from the valence band) was on average 27% shallower in HSE06 than a measured state that grows with H but may be OH's, and 3 to 6% deeper in HISS and DD-PBE0. Five of hydrogen's harmonic wavenumbers in crystalline ZnO and In₂O₃ were 5.3% from measured ones in r²SCAN (root mean square, with the stretches' anharmonicity taken out), which just misses our bar of 5%. HSE06's gap of amorphous InGaZnO₄ is 21% under measured ones, and DD-PBE0's and HISS's are 8 to 9% over.", "cell": {"atoms": "In36 Ga36 O108", "side_Å": 13.21, "film's_density_g/cm³": 6.02}, "site": "cell 2, site 133, an O that was chosen at random, apart from its cell's others", "cell's_gap_eV": {"r²SCAN": 1.57, "HSE06": 2.59, "DD-PBE0": 3.52, "HISS": 3.54, "HSE06, relaxed": 2.65}, "calculated_static_permittivity_in_the_correction": 12.9, "charges": [{"charge": "+1", "starting_structures": "59, of which 9 went to another place or bonding", "hydrogen_is": "a hydroxyl", "hydrogen": [{"nearest_O_Å": 0.981, "next_O_Å": 1.78, "between_those_O_Å": 2.65, "nearest_O's_metals": "In at 2.18 Å (6 O), In at 2.19 Å (6 O)", "Bader_charge_e": 0.62}], "from_the_chosen_site_Å": 3.36, "film's_change": {"furthest_move": "O by 0.72 Å", "move_over_0.5_Å": "4 O and 3 In", "bonds_broken": "4 In–O", "bonds_made": "4 In–O and 2 Ga–O"}, "atoms_within_3.5_Å_xyz": "H 0.00 0.00 0.00; O 0.18 0.62 -0.74; O -0.86 -1.48 0.51; In -1.04 -1.83 -1.72; In -1.27 2.25 -0.84; In 2.00 1.80 -0.46; O 1.52 0.26 2.30; O -1.45 2.31 1.28; Ga -2.46 -1.21 1.29; O 2.06 -2.10 0.77; In -0.25 -0.23 3.26; O 0.49 3.31 -0.12; O 3.19 0.04 -1.01; O -2.17 0.08 2.60; In 0.28 -3.20 1.10; O 0.38 -1.05 -3.21", "H's_wavenumbers_cm⁻¹": [3425, 919, 837], "formation_energy_eV": {"r²SCAN": -1.09, "HSE06": -0.9, "DD-PBE0": -0.49, "HISS": -0.4, "HSE06, relaxed": -0.85}, "of_which_the_images'_correction_in_r²SCAN_eV": 0.09}, {"charge": "0", "searched_without": "any start from the hydroxyl beside trapped electrons, which with one electron may be a form too, and the lowest", "starting_structures": "2, of which 1 trapped their charge elsewhere in the film and 1 gave electrons to the conduction band", "no_form": "r²SCAN found none here, and the hybrids weren't tried."}, {"charge": "−1", "searched_as": "H⁻ on metal", "starting_structures": "45, of which 4 went to another place or bonding and 6 gave electrons to the conduction band", "hydrogen_is": "H on metal", "hydrogen": [{"nearest_O_Å": 2.423, "its_metals": "Ga at 1.61 Å (3 O), Ga at 1.97 Å (5 O)", "Bader_charge_e": -0.45}], "from_the_chosen_site_Å": 1.54, "film's_change": {"furthest_move": "O by 0.92 Å", "move_over_0.5_Å": "1 O", "bonds_broken": "1 Ga–O", "bonds_made": "2 In–O"}, "atoms_within_3.5_Å_xyz": "H 0.00 0.00 0.00; Ga 0.30 -1.00 1.22; Ga 1.19 1.53 -0.34; O 1.12 1.41 1.62; O 0.03 -2.55 0.06; O -0.53 2.46 -0.47; O -2.26 -0.30 -1.16; Ga -2.04 1.52 -1.08; O 1.07 1.17 -2.30; O 2.09 -1.50 1.14; O 2.79 0.45 -0.56; O -2.44 1.35 1.01; O -0.53 -1.23 2.82; In 2.01 -0.71 -2.40; In -0.65 2.58 1.85", "H's_wavenumbers_cm⁻¹": [1714, 1003, 641], "highest_filled_Kohn–Sham_level_with_over_8%_on_H,_where_near_or_over_the_valence_edge_eV": {"r²SCAN": -1.5, "HSE06": -2.46, "DD-PBE0": -3.38, "HISS": -3.36, "HSE06, relaxed": -2.5}, "formation_energy_eV": {"r²SCAN": 1.05, "HSE06": 1.01, "DD-PBE0": 0.62, "HISS": 0.72, "HSE06, relaxed": 0.99}, "of_which_the_images'_correction_in_r²SCAN_eV": 0.1, "to_add_for_a_free_energy_eV": {"for its H, against 0.05 bar of H₂": {"100 °C": 0.32, "250 °C": 0.45}}}, {"charge": "−1", "searched_as": "a hydroxyl beside two trapped electrons", "starting_structures": "96, of which 49 gave electrons to the conduction band, 10 trapped their charge elsewhere in the film and 4 went to another place or bonding", "hydrogen_is": "a hydroxyl", "hydrogen": [{"nearest_O_Å": 1.002, "next_O_Å": 1.55, "between_those_O_Å": 2.55, "nearest_O's_metals": "Ga at 1.88 Å (4 O), Ga at 1.96 Å (6 O)", "Bader_charge_e": 0.63}], "trapped_electrons": {"of_the_highest_filled_level": "In with 4 O has 27% (and gains 0.76 e), In with 5 O has 10% (and gains 0.28 e)", "closest_of_those_metals": "In–In at 3.02 Å, against 3.63 in the perfect film"}, "from_the_chosen_site_Å": 2.43, "film's_change": {"furthest_move": "O by 3.30 Å", "move_over_0.5_Å": "4 O and 1 In", "bonds_broken": "4 In–O and 1 Ga–O", "bonds_made": "2 In–O and 2 Ga–O"}, "atoms_within_3.5_Å_xyz": "H 0.00 0.00 0.00; O 0.92 0.05 0.39; O -1.44 0.07 -0.56; Ga -1.31 1.90 -0.77; Ga 1.12 -1.01 1.92; Ga 1.88 1.75 0.23; O 0.10 2.73 0.17; O 0.85 -2.56 0.83; O 1.77 1.48 -1.77; In -1.32 -1.21 -2.34; O 0.80 -1.02 -2.74; In -2.84 -0.49 1.17; In 2.67 -0.42 -1.76; Ga -0.86 -3.10 0.28; O -1.80 -2.31 1.62; O 1.90 1.75 2.20; O -2.14 -2.55 -1.07", "H's_wavenumbers_cm⁻¹": [2902, 1275, 963], "trapped_electrons'_Kohn–Sham_level_eV": {"r²SCAN": -0.24, "HSE06": -0.71, "DD-PBE0": -1.52, "HISS": -1.13, "HSE06, relaxed": -0.96}, "formation_energy_eV": {"r²SCAN": 0.78, "HSE06": 0.61, "DD-PBE0": 0.25, "HISS": 0.47, "HSE06, relaxed": 0.58}, "of_which_the_images'_correction_in_r²SCAN_eV": 0.07, "relaxed_at_+1,_in_r²SCAN_at_the_lower_cutoff": {"over_the_form_given_at_+1_eV": 0.79, "film's_furthest_atom_from_its_first_place_Å": 3.34}}], "level_(+1/−1)_from_the_conduction_edge_eV": {"r²SCAN": 0.94, "HSE06": 0.75, "DD-PBE0": 0.37, "HISS": 0.44, "HSE06, relaxed": 0.71}, "that_level_with_each_form_at_−1_eV": {"searched as H⁻ on metal": {"r²SCAN": 1.07, "HSE06": 0.96, "DD-PBE0": 0.55, "HISS": 0.56, "HSE06, relaxed": 0.92}, "searched as a hydroxyl beside two trapped electrons": {"r²SCAN": 0.94, "HSE06": 0.75, "DD-PBE0": 0.37, "HISS": 0.44, "HSE06, relaxed": 0.71}}, "stable_charge_at_the_conduction_edge,_before_any_hop": {"r²SCAN": "+1", "HSE06": "+1", "DD-PBE0": "+1", "HISS": "+1", "HSE06, relaxed": "+1"}, "those_methods_agree_on_it": true, "notes": ["In the second form at −1, in r²SCAN, the highest filled level lies over the conduction edge or within 0.3 eV of it, so in a larger cell the band may take its electrons.", "In the second form at −1, a start whose charge was trapped further off, and so doesn't count as this defect's, lay 0.2 eV lower in the search.", "In the second form at −1, the film doesn't go back once the defect is undone, but in r²SCAN stays 1.07 eV over where it began."], "note_on_the_runs": "A run of rough relaxations has up to four, with the time of all and the steps of the longest.", "run_times": ["rough r²SCAN relaxations of a search, in our DFT code, 33 runs (180 to 181 atoms): 43 to 690 s each on 8 vCPUs (AMD EPYC, Intel Xeon).", "relaxations with a learned potential, and not DFT, 2 runs (181 atoms): 8 to 9 s each on one shared H100.", "r²SCAN relaxation and single point, in our DFT code, 6 runs (180 to 181 atoms): 186 to 452 s each on 8 vCPUs (AMD EPYC, Intel Xeon).", "single points in HSE06, DD-PBE0, HISS, with the search for lower states, in our DFT code, 3 runs (180 to 181 atoms): 44 to 56 s each on one H200.", "HSE06 relaxation and single point, in our DFT code, 3 runs (180 to 181 atoms): 21 to 29 s each on one H200.", "r²SCAN force constants by finite differences, in our DFT code, 3 runs (181 atoms): 300 to 1,623 s each on 8 vCPUs (AMD EPYC, Intel Xeon).", "the molecule H₂ in each method, in our DFT code (2 atoms): 149 s on 8 vCPUs (AMD EPYC).", "rough r²SCAN relaxations of a search, in our DFT code, 26 runs (180 to 181 atoms): 140 to 4,294 s each on 4 vCPUs (AMD EPYC, Intel Xeon).", "single points in HSE06, DD-PBE0, HISS, with the search for lower states, in our DFT code (181 atoms): 942 s on 16 vCPUs (AMD EPYC).", "HSE06 relaxation and single point, in our DFT code (181 atoms): 716 s on 16 vCPUs (Intel Xeon).", "single points in r²SCAN, HSE06, DD-PBE0, HISS, with the search for lower states, in our DFT code (180 atoms): 158 s on one H200.", "single points in HSE06, with the search for lower states, in our DFT code (180 atoms): 37 s on one H200."]}